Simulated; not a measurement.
{"formula": "BaSrSn3", "space_group": "Cmcm", "property": "plasma frequency and Fermi velocity", "method": {"name": "r²SCAN", "program": "The DFT code and BoltzTraP2 26.3.1", "known_error": "In our tests on 28 metals, its plasma frequencies missed the measured ones by 13% in the median and were mostly too high, most of all in the magnets Fe and FeSn, at 1.7 and 2.6 times the measured."}, "notes": ["BoltzTraP2 interpolated the bands from 292 irreducible k-points. The sums over the Fermi surface are at 300 K, without spin–orbit coupling. The plasma frequency is Drude's, unscreened. All electrons are taken to have one mean free path λ, which isn't calculated. Correlations that make electrons heavier are left out."], "values": {"plasma_frequency_eV": 2.78, "rms_fermi_velocity_1e5_m_per_s": 5.64, "resistivity_times_mean_free_path_1e-16_ohm_m2": 37.9, "lowest_plasma_frequency_eV": 1.6, "highest_plasma_frequency_eV": 3.43, "resistivity_times_mean_free_path_along_best_axis_1e-16_ohm_m2": 25.8, "resistivity_times_mean_free_path_along_worst_axis_1e-16_ohm_m2": 104}, "structure": {"cell": {"a": 5.049, "b": 31.035, "c": 4.611}, "sites": [["Ba", "4c", 0, 0.0776, 0.25], ["Sr", "4c", 0, 0.7961, 0.25], ["Sn", "4c", 0, 0.3736, 0.25], ["Sn", "4c", 0, 0.4726, 0.25], ["Sn", "4c", 0, 0.685, 0.25]], "relaxed_in": "r²SCAN", "starting_structure": "a calculated one from the Alexandria database"}, "ground_state": {"method": "r²SCAN", "program": "dft", "energy_above_hull_meV_per_atom": 55, "magnetic_order": "none"}, "notes_on_the_results": {"notes": ["The plasma frequency is 3.43 eV along c, 2.98 along a and 1.60 along b, with a root mean square of 2.78. On their own k-mesh, these sums have 0.34 states per eV and atom at the Fermi level.", "The resistivity times λ is 25.8 × 10⁻¹⁶ Ω m² along c, 32.7 along a and 104 along b, with a harmonic mean of 37.9."]}, "run_times": {"this_property": ["r²SCAN single point with band energies, 5 runs (10 atoms, 120 k-points): from 11 s (bands at 51 k-points) to 42 s (bands at 320 k-points) on 16 vCPUs (AMD EPYC), summing to 1.8 min.", "BoltzTraP2, band interpolation and Boltzmann transport, 3 runs (10 atoms, 6 bands): from 3 s (51 irreducible k-points) to 3 s (292 irreducible k-points) on 4 vCPUs (AMD EPYC), summing to 9 s.", "Together these used 29 vCPU-minutes."]}}